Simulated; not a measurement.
{"formula": "IrPdSb", "space_group": "P2_1/m", "property": "orbital make-up of the electronic states", "method": {"name": "r²SCAN, with Löwdin's projections of the states", "program": "our DFT code", "known_error": "In our tests on 61 crystals, our DFT code and VASP agreed within 0.05 eV on a centre and 1 point on a share nine times in ten, but another choice of orbitals often changes a share by 10 to 60% of itself, and typically moves a centre by 0.1 eV, or by 0.3 for an early metal's d and 0.7 for a metal's p."}, "notes": ["Our DFT code projects the states on free atoms' orbitals, made orthogonal by Löwdin's method, and our own script averages over energy, so counts and shares are approximate.", "A shell's centre is the mean energy of the middle 80% of its filled states, over all its element's atoms, and its marks are the means around their 10% and 90% points. Its count includes its share of the bonds, so a formally empty shell has one too.", "Energies are from the Fermi level, and states are counted down to −12 eV, or −17 for Sb 5s and Sb 5p. A shell may have gaps between its marks, so its centre is a mean and needn't be a level. Weight in a distant band can pull a mark far out, and the centre too.", "Densities of states are of both spins, and are converged to about 5%, except beside narrow peaks and in dips. Those at the Fermi level are averaged over about 0.1 eV, so beside a steep edge they take in its tail.", "The rest of the states lies in shells that aren't named, such as most elements' outer s, or in no orbital, as between the atoms. Most metals' empty p shells aren't projected on, so their neighbours' counts and shares take in part of that weight.", "These states are calculated without spin–orbit coupling, which would split Ir 5d and Sb 5p."], "structure": {"cell": {"a": 4.14, "b": 4.051, "c": 6.361, "beta": 96.1}, "sites": [["Ir", "2e", 0.2495, 0.25, 0.4976], ["Pd", "2e", 0.8305, 0.25, 0.8454], ["Sb", "2e", 0.705, 0.25, 0.2373]], "relaxed_in": "r²SCAN", "starting_structure": "a calculated one from the Alexandria database"}, "values": {"filled_shells": {"Ir 5d": {"electrons_per_atom": 8.2, "centre_eV": -2.96, "lower_mark_eV": -5.7, "upper_mark_eV": -0.9}, "Pd 4d": {"electrons_per_atom": 9.4, "centre_eV": -2.8, "lower_mark_eV": -4.8, "upper_mark_eV": -1.2}, "Sb 5s": {"electrons_per_atom": 1.6, "centre_eV": -10.3, "lower_mark_eV": -11.7, "upper_mark_eV": -3.1}, "Sb 5p": {"electrons_per_atom": 3.2, "centre_eV": -4.7, "lower_mark_eV": -6.7, "upper_mark_eV": -1.5}}, "states_at_the_fermi_level_per_eV_per_atom": 0.2, "mean_states_per_eV_per_atom_in_ranges_from_the_fermi_level": {"−1.5 to 0 eV": 0.87, "−0.3 to 0 eV": 0.26, "0 to 0.3 eV": 0.19, "0 to 1.5 eV": 0.38}, "shares_at_the_fermi_level_percent": {"Ir 5d": 33, "Pd 4d": 32, "Sb 5p": 22, "Sb 5s": 6, "the rest": 7}, "states_at_the_fermi_level_per_eV_per_atom_of_its_element": {"Ir 5d": 0.2, "Pd 4d": 0.19, "Sb 5s": 0.036, "Sb 5p": 0.13}}, "ground_state": {"method": "r²SCAN", "program": "our DFT code", "energy_above_hull_meV_per_atom": 91, "magnetic_order": "none"}, "notes_on_the_results": {"notes": ["Within 1.5 eV of the Fermi level the density of states, per eV and atom and averaged over about 0.1 eV, is highest (1.33) at −0.95 eV. Within 1.5 eV of the Fermi level it is lowest (0.18) at +0.10 eV."]}, "run_times": {"this_property": ["Our DFT code, r²SCAN single point with density of states (6 atoms, 486 k-points, 2,816-point k-mesh for the density of states): 20 s on 16 vCPUs (AMD EPYC)."]}}